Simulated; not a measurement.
{"formula": "TiGe2F8", "space_group": "C2/m", "property": "orbital make-up of the electronic states", "method": {"name": "r²SCAN+U+rVV10 (U = 1.4 eV on Ti), with Löwdin's projections of the states", "program": "our DFT code", "known_error": "In our tests on eleven compounds of Cr to Ni, VASP's U, which acts on other orbitals than our DFT code's, gave the d states 1 to 9 points more of the valence edge, in one made the lowest empty state another band's, and moved the d states' centre up by up to 0.4 eV and the anion's p down by up to 0.6 in the five where those were compared, while another choice of orbitals often changes a share by 10 to 60% of itself."}, "notes": ["Our DFT code projects the states on free atoms' orbitals, made orthogonal by Löwdin's method, and our own script averages over energy, so counts and shares are approximate.", "A shell's centre is the mean energy of the middle 80% of its filled states, over all its element's atoms, and its marks are the means around their 10% and 90% points. Its count includes its share of the bonds, so a formally empty shell has one too.", "What a shell has below the lowest energy that is counted, as in the 2s bands of N, O and F, is left out, so its count can be short.", "Energies are from the valence-band top, and states are counted down to −12 eV, or −17 for Ge 4s. A shell may have gaps between its marks, so its centre is a mean and needn't be a level. Weight in a distant band can pull a mark far out, and the centre too.", "The U lowers the filled states of the shell that it acts on and raises the empty ones, so these figures depend on its size.", "The shares of the highest filled and the lowest empty state are means over any states that are degenerate with them. Those within 0.3 eV can differ, since a flatter band nearby can outweigh that state.", "The rest of the states lies in shells that aren't named, such as most elements' outer s, or in no orbital, as between the atoms. Most metals' empty p shells aren't projected on, so their neighbours' counts and shares take in part of that weight.", "The remaining notes are on the crystal's structure and ground state.", "In our tests on five chlorides and bromides, the gap in r²SCAN with a U was up to 1.5 eV too narrow. We have tested no fluoride, whose gap may be several eV too narrow."], "structure": {"cell": {"a": 9.153, "b": 7.035, "c": 5.028, "beta": 105.05}, "sites": [["Ti", "2a", 0, 0, 0], ["Ge", "4i", 0.3533, 0, 0.7223], ["F", "4i", 0.1253, 0, 0.755], ["F", "4i", 0.3906, 0, 0.1005], ["F", "8j", 0.1218, 0.188, 0.2123]], "relaxed_in": "r²SCAN+U+rVV10 (U = 1.4 eV on Ti)", "starting_structure": "a calculated one from the Alexandria database"}, "values": {"filled_shells": {"Ti 3d": {"electrons_per_atom": 1.7, "centre_eV": -5.0, "lower_mark_eV": -6.1, "upper_mark_eV": -2.8}, "Ge 4s": {"electrons_per_atom": 1.7, "centre_eV": -3.6, "lower_mark_eV": -7.9, "upper_mark_eV": -0.2}, "Ge 4p": {"electrons_per_atom": 0.9, "centre_eV": -3.71, "lower_mark_eV": -5.8, "upper_mark_eV": -0.3}, "F 2p": {"electrons_per_atom": 5.5, "centre_eV": -3.9, "lower_mark_eV": -5.9, "upper_mark_eV": -2.6}}, "shares_within_0.3_eV_of_the_valence_band_top_percent": {"Ge 4s": 46, "F 2p": 34, "Ge 4p": 16, "Ti 3d": 2, "the rest": 2}, "shares_within_0.3_eV_of_the_conduction_band_bottom_percent": {"Ti 3d": 82, "F 2p": 13, "Ge 4p": 2, "the rest": 2}, "shares_of_the_highest_filled_state_percent": {"Ge 4s": 44, "F 2p": 35, "Ge 4p": 19, "the rest": 2}, "shares_of_the_lowest_empty_state_percent": {"Ti 3d": 81, "F 2p": 11, "Ge 4p": 5, "the rest": 3}}, "ground_state": {"method": "r²SCAN+U+rVV10", "program": "our DFT code", "energy_above_hull_meV_per_atom": 31, "magnetic_order": "none"}, "run_times": {"this_property": ["Our DFT code, r²SCAN+U+rVV10 single point with density of states (11 atoms, 5×5×5 k-mesh, 1,200-point k-mesh for the density of states): 20 s on 16 vCPUs (AMD EPYC)."]}}